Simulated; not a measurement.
{"formula": "BiSbF8", "space_group": "P2_1/m", "property": "spin–orbit splittings at the band edges", "method": {"name": "r²SCAN with spin–orbit coupling", "program": "dft", "known_error": "In our tests on 11 semiconductors with no atom heavier than tellurium, r²SCAN's split-off energies were typically 5% under the measured ones (in Carrier and Wei, arXiv:cond-mat/0403409), while its gaps are usually too narrow, and its spin splittings have had only one test against measurement (Sakano et al., arXiv:1205.3005)."}, "notes": ["The bands, and so the gap, were made self-consistent with spin–orbit coupling, with no atom moved.", "The crystal has an inversion, which with time reversal keeps every level twofold, so no band's spins are split.", "Coordinates of k are in the reciprocal axes of the conventional cell.", "The remaining notes are on the crystal's structure and ground state.", "Without spin–orbit coupling, the gap in r²SCAN+rVV10 of a compound of Pb, Bi or Po can be far wider than the real one, as it is in PbTe and Bi₂Te₃.", "With spin–orbit coupling a gap in r²SCAN+rVV10 is usually too narrow, so it needn't be nearer the real one than the gap without."], "values": {"r²SCAN_gap_without_the_coupling_eV": 4.29, "r²SCAN_gap_with_the_coupling_eV": 4.07, "valence_top_at": "Γ", "conduction_bottom_at": "zone-boundary point k = (0, 0, 0.5)", "valence_spin_splitting_meV": 0, "valence_spin_splitting_coefficient_α_eV_Å": 0, "conduction_spin_splitting_meV": 0, "conduction_spin_splitting_coefficient_α_eV_Å": 0}, "structure": {"cell": {"a": 6.265, "b": 6.631, "c": 7.128, "beta": 105.08}, "sites": [["Bi", "2e", 0.0764, 0.25, 0.4198], ["Sb", "2e", 0.6901, 0.25, 0.8118], ["F", "2e", 0.446, 0.25, 0.9137], ["F", "2e", 0.506, 0.25, 0.5545], ["F", "2e", 0.8831, 0.25, 0.068], ["F", "2e", 0.9546, 0.25, 0.7208], ["F", "4f", 0.1954, 0.5309, 0.6088], ["F", "4f", 0.2868, 0.0341, 0.1986]], "relaxed_in": "r²SCAN+rVV10", "starting_structure": "a guess, made by putting other elements into another crystal's structure, and relaxing or resizing it with learned potentials"}, "ground_state": {"method": "r²SCAN+rVV10", "program": "dft", "energy_above_hull_meV_per_atom": 0, "magnetic_order": "none"}, "notes_on_the_results": {"notes": ["Without the coupling, neither edge is a threefold level that lies clear of the other bands, so no split-off energy is given.", "The remaining notes are on the crystal's structure and ground state.", "The crystal's relaxation began in space group P-1 with 20 atoms in the primitive cell, and ended within 0.03 Å of the higher symmetry of space group P2_1/m.", "An estimate puts this formula's other structure higher. It rests on a stored DFT result in the DFT code's r²SCAN+D4, shifted by a fit to the scale of the DFT code's r²SCAN+rVV10. Only the shift depends on a structure that a learned potential relaxed."]}, "run_times": {"this_property": ["r²SCAN single point (20 atoms, 36 k-points): 15 s on 4 vCPUs (AMD EPYC).", "r²SCAN single point (20 atoms, 144 k-points): 10 s on 16 vCPUs (AMD EPYC).", "r²SCAN single point with band energies, 2 runs (20 atoms, 36 k-points): 9 s (bands at 37 k-points) and 14 s (bands at 101 k-points) on 16 vCPUs (AMD EPYC).", "r²SCAN+SOC single point with band energies (20 atoms, 36 k-points, with a search for the band edges over many further k-points): 20 s on 16 vCPUs (AMD EPYC).", "Together these used 15 vCPU-minutes."]}}